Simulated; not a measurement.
{"material": "amorphous Nb₀.₆Y₀.₄O₁.₈N₀.₂ on 4H-SiC", "family": "amorphous insulators on GaN and silicon carbide", "design": {"channel": "4H-SiC", "host": "Nb", "guest": "Y", "share": 0.4, "nitrogen": 0.1}, "what": "band alignment of amorphous Nb₀.₆Y₀.₄O₁.₈N₀.₂ on 4H-SiC(0001)", "method": "The line-up is the mean of 10 stacks in r²SCAN, and the insulator's edges are the median of 6 vibrating cells in dielectric-dependent PBE0. All were quenched with the learned potential PET-MAD. The channel's edges are HSE06's, with spin–orbit coupling. The code is our DFT code, but for the channel's lattice and spin–orbit shift and the permittivity, which are VASP's. The interfaces are abrupt, with no interlayer. A stack has a gap if r²SCAN gives it over 0.3 eV at its one k-point. The others are averaged in, and the barriers are unsound if they are the majority. The optical permittivity is from r²SCAN in VASP.", "check_against_measurements": {"summary": "Barriers for holes were compared with 18 photoemission values from three groups, mostly of simple oxides on GaN. A change of insulator within one group's values was 0.63 eV off, against 1.03 eV for predicting no change, but among the metal oxides alone it was hardly better than predicting no change. Barriers for electrons failed the same check (1.6 eV off, no better than no change), and oxynitrides, the interface's own dipole and the other properties are unchecked.", "properties": {"barrier for holes": {"bar": "missed, with an error in a change of 0.63 eV, where 0.5 was allowed and predicting no change gives 1.03", "least_change_taken_as_resolved": "0.65 eV"}}, "failed": {"barrier for electrons": "an error in a change of 1.63 eV, against a bar of 0.50 and 1.60 for predicting no change"}}, "known_limit": "Against 12 measured cases on GaN and SiC, ten of this method's conduction edges were within about 0.8 eV, as often high as low. MgO's was about 3 eV too low, and that of an oxide of Al and Ti 1.5 eV too high. So a change in the barrier for electrons between insulators was no better than predicting none.", "caveats": ["By our own rule, a cell is partly crystallised if its cations' strongest Bragg peak is over half a perfect crystal's. Glassy ones have 0.15 to 0.4 of it, and some lie between.", "The hybrid's gaps of these glasses can miss those of real films by about 2 eV either way. Silica's is 9.9 eV against a measured 8.9 (Afanas'ev and Stesmans, 2000), and MgO's barriers on GaN are 2.3 eV for holes and 0.1 for electrons, against a measured 1.2 and 2.8 (Supardan and colleagues, 2019)."], "percent_of_stacks_with_a_gap": 100.0, "channel_gap_ev": 3.137, "values": {"electron_barrier_ev": -0.646, "hole_barrier_ev": 2.124, "insulator_gap_ev": 4.615}, "standard_errors_of_sampling": {"electron_barrier_ev": 0.084, "hole_barrier_ev": 0.054, "insulator_gap_ev": 0.072}, "partly_crystallised_but_counted_with_the_rest": {"stacks": "0 of 10", "cells_of_the_glass": "0 of 6"}, "definitions": "The barrier for holes is the channel's valence edge less the insulator's, and that for electrons is the insulator's conduction edge less the channel's. By our own rule, the glass's valence edge passes over one filled level for every 20 anions, which in oxides usually puts it 0.2 to 0.7 eV under the highest, and with nitrogen can put it further. Its conduction edge passes over up to as many empty levels that are spread over fewer than ten atoms.", "run_times": ["r²SCAN and HSE06 on the channel's crystal in our DFT code (8 atoms): 8 s on 16 vCPUs (Intel Xeon).", "melt, quench and vibrations of the glass with PET-MAD, 6 runs (105 atoms): 1,678 to 1,770 s each on 4 vCPUs (AMD EPYC).", "r²SCAN relaxation of the glass in our DFT code, 6 runs (105 atoms): 185 to 627 s each on 16 vCPUs (AMD EPYC, Intel Xeon).", "levels of the glass in our DFT code, once with HSE06 and twice with dielectric-dependent PBE0, 6 runs (105 atoms): 272 to 821 s each on 16 vCPUs (AMD EPYC, Intel Xeon).", "melt and quench of the insulator on the channel with PET-MAD, 10 runs (275 atoms): 678 to 1,442 s each on 16 vCPUs (AMD EPYC, Intel Xeon).", "r²SCAN relaxation of the stack in our DFT code, 10 runs (371 atoms): 176 to 492 s each on 16 vCPUs (AMD EPYC, Intel Xeon)."]}